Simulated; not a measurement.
{"material": "amorphous SiO₂/largely crystalline HfO₂ with an oxide layer of 75% Ac and 25% Pb", "family": "dipole layers between amorphous silica and largely crystalline hafnia", "design": {"dopant": "Pb", "codopant": "Ac", "share": 75}, "added_cations_1e14_per_cm2": {"Ac": 5.44, "Pb": 1.81}, "method": "Learned potentials made this structure. NEP89 quenched the two films, and PET-MAD relaxed them, and then, with every mass set to 25 u, melted the middle of the stack at 5000 K, held it at 3200 K for 4.5 ps, cooled it to 1400 K in 9 ps and then to 100 K, and relaxed it. r²SCAN at 500 eV (PAW, Γ point, dipole correction) then relaxed it for up to 12 steps, towards 0.12 eV/Å. Atoms tagged 0 stayed where the potentials put them, and those tagged 2 moved as one body. The undoped stacks' and crystalline oxides' values were calculated beforehand in the DFT code, with the same PAW files. A threshold shift is the vacuum step of a blank, which is the same stack with a layer of HfO₂, less this stack's.", "check_against_measurements": "This method missed its check: for six elements, differences between mean shifts were 0.32 V off, where 0.25 was allowed and predicting no change gives 0.44. That supports a large change's direction, and not its size. The other quantities are unchecked. No measured shift was compared for Ac. No measured shift was compared for Pb.", "limits": "There is no silicon channel, gate metal or fixed charge, and the layer was put at the interface by hand. The potentials have no explicit long-range electrostatics. PET-MAD's energies favour large dipoles more than r²SCAN's do, so it probably exaggerates differences between layers. The slab's free faces can set its gap. The melt's height is fixed by an assumed volume for each oxide, which the added thickness mostly repeats.", "note": "This is one small glass. Its step scatters from glass to glass by 0.6 to 1.2 V, depending on the layer, so only the mean of many is a prediction. A state's shares are as the DFT code divides it among the atoms, and another division would give other shares.", "zero_of_the_shifts": "The blank only adds HfO₂ to HfO₂, which should shift nothing, yet its vacuum step lies 0.26 ± 0.05 V from that of the stack with no layer, for an unknown cause. So the zero of these shifts is unsure by about that much, and those from the blank were mostly more negative than the measured ones.", "threshold_shift_of_all_cells_V": {"mean": -0.815, "standard_error": 0.072, "cells": 127, "mean_from_the_stack_with_no_layer": -0.549}, "r2SCAN": {"vacuum_step_hafnia_less_silica_eV": -2.153, "slab_gap_eV": 3.686, "highest_filled_state_shares": {"O": 0.94, "Si": 0.04, "Hf": 0.0, "Ac": 0.01, "Pb": 0.01}, "lowest_empty_state_shares": {"O": 0.4, "Si": 0.0, "Hf": 0.59, "Ac": 0.0, "Pb": 0.0}, "threshold_shift_V": 0.609, "largest_force_left_eV_per_angstrom": 0.09, "dopants": {"Ac": {"effective_coordination_number": 5.7, "oxygen_bond_angstrom": 2.532, "share_of_its_oxygens_on_Si": 0.54, "share_of_its_oxygens_on_Hf": 0.5}, "Pb": {"effective_coordination_number": 3.89, "oxygen_bond_angstrom": 2.415, "share_of_its_oxygens_on_Si": 0.44, "share_of_its_oxygens_on_Hf": 0.56}}, "Si_O_Si_bridges": 39, "oxygens_on_one_Si": 18, "O_O_bonds": 0}, "structure_from_the_learned_potentials": {"cell_angstrom": [10.5, 10.5, 30.0], "elements": "O Si Si Si O O O Si O O O O O O O Si O O Si Si O O Si O O Si O O Si O Si O Si O Si O O O Si O O O O O Si Si O O O Si O O O O Si O O Si O O O O O Si O Si O Si Si Si O O O O O Hf O Hf O O Hf Hf Hf Hf Hf O O O Hf O O O O Hf O Hf O O O O O O O O O O O O O Hf O Hf Hf O Hf Hf O O O O Hf Hf O O O Hf O O Hf O Hf Hf Hf O O O Hf O O O O Hf O O O Ac O Ac O O Ac Ac O O O Ac O O O Pb Ac Pb O", "tags": "1110101001101010110001001000111010000111111011110110101010000101001110101111211111112121212222212212122212221221222111112111222111222211221221211111111111111111111", "positions_angstrom": [[0.309, 8.248, 10.77], [0.211, 6.632, 16.43], [10.389, 9.231, 12.029], [6.634, 8.382, 7.515], [5.799, 3.248, 13.205], [3.826, 2.789, 8.83], [6.789, 9.076, 11.636], [9.465, 2.589, 8.283], [0.504, 2.255, 7.819], [6.962, 7.428, 15.475], [2.452, 6.476, 9.556], [0.215, 10.23, 7.776], [8.723, 10.183, 17.439], [9.564, 5.928, 6.095], [1.35, 9.69, 12.59], [0.152, 10.073, 6.141], [0.156, 2.307, 12.19], [5.889, 6.908, 10.436], [8.408, 1.641, 5.846], [4.251, 2.934, 7.29], [5.741, 6.997, 7.517], [9.739, 5.325, 16.441], [5.97, 5.375, 7.438], [7.142, 5.053, 6.374], [0.983, 6.651, 17.858], [5.689, 0.572, 6.108], [8.088, 7.968, 6.972], [10.138, 7.206, 8.406], [10.32, 1.425, 10.856], [2.211, 6.148, 12.084], [6.046, 5.279, 10.355], [8.391, 1.663, 7.481], [3.669, 3.355, 10.342], [6.766, 9.087, 8.957], [2.854, 0.858, 6.154], [1.548, 0.157, 5.482], [4.211, 0.313, 5.438], [1.168, 0.979, 10.018], [9.952, 7.082, 9.984], [7.144, 4.603, 11.328], [4.596, 4.65, 10.708], [9.401, 1.087, 14.123], [2.151, 3.934, 10.584], [4.683, 4.481, 6.991], [6.983, 8.178, 10.358], [10.273, 9.594, 17.316], [3.779, 1.278, 18.199], [9.358, 2.272, 9.871], [3.076, 2.492, 6.229], [7.083, 4.2, 12.89], [0.082, 5.666, 10.501], [6.43, 4.784, 8.874], [8.393, 7.343, 10.313], [9.149, 4.119, 7.886], [6.295, 5.954, 15.136], [2.651, 0.53, 7.764], [0.107, 9.158, 18.86], [9.586, 7.378, 6.872], [9.504, 0.503, 5.447], [8.792, 3.213, 5.447], [6.974, 1.133, 5.257], [4.074, 2.216, 11.428], [6.045, 9.573, 6.602], [4.698, 2.032, 12.955], [5.433, 1.809, 7.145], [8.686, 4.574, 6.392], [9.619, 0.052, 11.355], [9.767, 2.562, 13.595], [1.719, 5.524, 10.629], [1.196, 0.878, 8.398], [8.492, 3.51, 13.318], [10.424, 8.464, 5.975], [8.455, 2.671, 21.024], [0.781, 0.076, 16.56], [1.106, 5.027, 20.843], [7.54, 8.401, 17.116], [10.21, 1.34, 22.927], [3.129, 4.915, 20.757], [5.144, 7.906, 21.088], [2.671, 4.251, 16.468], [5.036, 10.206, 18.171], [10.411, 3.338, 20.622], [0.165, 10.058, 20.655], [6.842, 9.59, 20.681], [6.71, 5.119, 24.316], [8.065, 6.727, 18.14], [4.962, 9.071, 24.68], [4.975, 2.45, 21.111], [4.962, 7.703, 23.21], [7.002, 3.148, 18.738], [3.206, 3.868, 22.73], [6.71, 6.586, 22.921], [10.214, 3.868, 22.733], [10.21, 5.117, 24.319], [3.208, 1.339, 22.925], [8.372, 1.484, 18.766], [4.957, 3.822, 24.681], [1.463, 9.067, 24.682], [6.061, 9.718, 16.54], [10.209, 6.587, 22.926], [6.422, 8.573, 18.889], [1.462, 3.821, 24.693], [1.459, 1.01, 24.743], [8.46, 1.014, 24.741], [1.362, 6.596, 15.305], [8.457, 6.265, 24.74], [6.717, 3.866, 22.733], [4.961, 1.012, 24.735], [1.269, 8.199, 21.088], [4.961, 2.453, 23.209], [6.718, 9.116, 22.727], [3.374, 1.585, 20.191], [1.46, 7.702, 23.207], [1.459, 6.264, 24.74], [8.461, 7.704, 23.208], [8.121, 4.635, 17.681], [5.221, 5.157, 20.84], [10.375, 1.569, 19.397], [1.644, 2.444, 21.145], [6.63, 0.586, 19.127], [10.21, 10.364, 24.313], [3.255, 8.671, 20.453], [3.103, 6.664, 19.849], [3.576, 8.854, 18.418], [3.212, 6.588, 22.925], [6.713, 10.368, 24.312], [10.212, 9.117, 22.726], [8.656, 10.473, 20.52], [6.61, 3.666, 20.659], [8.046, 7.872, 20.961], [1.46, 2.455, 23.216], [8.462, 2.457, 23.214], [3.209, 10.364, 24.312], [8.465, 3.822, 24.691], [9.852, 8.16, 16.495], [3.225, 3.572, 19.3], [3.209, 5.116, 24.317], [6.714, 1.338, 22.922], [7.778, 5.239, 20.137], [4.962, 6.264, 24.743], [8.464, 9.071, 24.683], [6.334, 6.623, 19.83], [3.21, 9.116, 22.725], [4.659, 10.308, 20.375], [5.437, 5.87, 18.242], [10.117, 6.687, 19.873], [8.854, 2.65, 17.168], [2.608, 4.819, 14.084], [9.405, 8.694, 13.146], [6.844, 5.6, 13.649], [1.579, 0.636, 14.301], [3.379, 6.691, 17.305], [0.481, 3.114, 14.567], [4.667, 5.973, 15.153], [9.945, 4.278, 18.923], [7.421, 9.888, 13.668], [5.4, 0.64, 13.245], [6.888, 4.811, 16.138], [2.095, 0.002, 20.399], [4.627, 3.388, 17.325], [0.689, 3.059, 17.125], [3.066, 8.039, 10.926], [3.392, 2.313, 13.929]]}, "structure_after_r2SCAN": {"cell_angstrom": [10.5, 10.5, 30.0], "elements": "O Si Si Si O O O Si O O O O O O O Si O O Si Si O O Si O O Si O O Si O Si O Si O Si O O O Si O O O O O Si Si O O O Si O O O O Si O O Si O O O O O Si O Si O Si Si Si O O O O O Hf O Hf O O Hf Hf Hf Hf Hf O O O Hf O O O O Hf O Hf O O O O O O O O O O O O O Hf O Hf Hf O Hf Hf O O O O Hf Hf O O O Hf O O Hf O Hf Hf Hf O O O Hf O O O O Hf O O O Ac O Ac O O Ac Ac O O O Ac O O O Pb Ac Pb O", "tags": "1110101001101010110001001000111010000111111011110110101010000101001110101111211111112121212222212212122212221221222111112111222111222211221221211111111111111111111", "positions_angstrom": [[0.274, 8.253, 10.759], [0.236, 6.958, 16.38], [10.368, 9.246, 12.026], [6.634, 8.382, 7.515], [5.786, 3.413, 13.223], [3.826, 2.789, 8.83], [6.718, 9.103, 11.618], [9.465, 2.589, 8.283], [0.504, 2.255, 7.819], [7.01, 7.665, 15.453], [2.374, 6.47, 9.457], [0.215, 10.23, 7.776], [8.749, 10.495, 17.45], [9.564, 5.928, 6.095], [1.333, 9.737, 12.536], [0.152, 10.073, 6.141], [0.145, 2.315, 12.189], [5.859, 6.931, 10.411], [8.408, 1.641, 5.846], [4.251, 2.934, 7.29], [5.741, 6.997, 7.517], [9.783, 5.643, 16.356], [5.97, 5.375, 7.438], [7.142, 5.053, 6.374], [0.978, 7.0, 17.823], [5.689, 0.572, 6.108], [8.088, 7.968, 6.972], [10.138, 7.206, 8.406], [10.307, 1.427, 10.859], [2.192, 6.196, 11.99], [6.029, 5.311, 10.344], [8.391, 1.663, 7.481], [3.658, 3.386, 10.331], [6.766, 9.087, 8.957], [2.854, 0.858, 6.154], [1.548, 0.157, 5.482], [4.211, 0.313, 5.438], [1.157, 0.978, 10.017], [9.914, 7.083, 9.983], [7.131, 4.681, 11.336], [4.57, 4.696, 10.664], [9.408, 1.162, 14.132], [2.129, 3.945, 10.536], [4.683, 4.481, 6.991], [6.952, 8.191, 10.361], [10.283, 9.894, 17.303], [3.847, 1.615, 18.207], [9.354, 2.283, 9.87], [3.076, 2.492, 6.229], [7.099, 4.32, 12.908], [0.04, 5.66, 10.486], [6.43, 4.784, 8.874], [8.36, 7.352, 10.307], [9.149, 4.119, 7.886], [6.353, 6.187, 15.116], [2.651, 0.53, 7.764], [0.13, 9.487, 18.858], [9.586, 7.378, 6.872], [9.504, 0.503, 5.447], [8.792, 3.213, 5.447], [6.974, 1.133, 5.257], [4.086, 2.285, 11.441], [6.045, 9.573, 6.602], [4.676, 2.2, 12.994], [5.433, 1.809, 7.145], [8.686, 4.574, 6.392], [9.584, 0.061, 11.334], [9.768, 2.634, 13.605], [1.684, 5.53, 10.56], [1.196, 0.878, 8.398], [8.489, 3.578, 13.311], [10.424, 8.464, 5.975], [8.532, 3.033, 21.055], [0.834, 0.344, 16.566], [1.164, 5.353, 20.878], [7.576, 8.679, 17.088], [10.276, 1.714, 22.926], [3.186, 5.282, 20.739], [5.207, 8.24, 21.081], [2.716, 4.611, 16.513], [5.101, 10.544, 18.152], [10.485, 3.673, 20.612], [0.226, 10.423, 20.619], [6.907, 9.922, 20.658], [6.776, 5.493, 24.314], [8.068, 6.998, 18.126], [5.027, 9.445, 24.678], [5.052, 2.798, 21.113], [5.027, 8.077, 23.208], [7.121, 3.488, 18.741], [3.272, 4.242, 22.728], [6.776, 6.961, 22.92], [10.279, 4.242, 22.731], [10.275, 5.491, 24.317], [3.274, 1.713, 22.923], [8.434, 1.793, 18.753], [5.023, 4.196, 24.679], [1.528, 9.442, 24.68], [6.082, 9.969, 16.524], [10.275, 6.961, 22.924], [6.491, 8.899, 18.879], [1.528, 4.195, 24.691], [1.525, 1.384, 24.741], [8.526, 1.388, 24.74], [1.412, 6.986, 15.283], [8.522, 6.64, 24.738], [6.783, 4.24, 22.731], [5.027, 1.386, 24.733], [1.334, 8.56, 21.099], [5.026, 2.827, 23.207], [6.783, 9.49, 22.725], [3.452, 1.927, 20.18], [1.525, 8.076, 23.205], [1.525, 6.638, 24.738], [8.526, 8.078, 23.206], [8.271, 4.909, 17.607], [5.275, 5.485, 20.826], [10.444, 1.88, 19.416], [1.7, 2.758, 21.159], [6.69, 0.919, 19.102], [10.276, 10.738, 24.311], [3.314, 9.014, 20.421], [3.124, 7.016, 19.827], [3.632, 9.209, 18.414], [3.278, 6.962, 22.924], [6.778, 10.742, 24.31], [10.278, 9.491, 22.724], [8.707, 10.842, 20.525], [6.699, 4.016, 20.649], [8.135, 8.241, 20.978], [1.525, 2.829, 23.214], [8.528, 2.831, 23.212], [3.275, 10.738, 24.31], [8.531, 4.196, 24.689], [9.839, 8.471, 16.484], [3.24, 3.902, 19.328], [3.275, 5.49, 24.315], [6.78, 1.712, 22.92], [7.824, 5.605, 20.198], [5.028, 6.638, 24.741], [8.529, 9.445, 24.681], [6.365, 6.936, 19.778], [3.275, 9.49, 22.723], [4.732, 10.642, 20.37], [5.4, 6.179, 18.23], [10.173, 7.018, 19.871], [8.967, 2.926, 17.155], [2.613, 5.046, 14.082], [9.389, 8.701, 13.133], [6.928, 5.734, 13.665], [1.614, 0.77, 14.203], [3.361, 7.069, 17.219], [0.49, 3.218, 14.551], [4.727, 6.218, 15.116], [10.023, 4.594, 18.916], [7.416, 10.016, 13.609], [5.314, 0.796, 13.354], [6.914, 5.066, 16.168], [2.165, 0.345, 20.36], [4.737, 3.85, 17.317], [0.838, 3.216, 17.131], [2.939, 8.092, 10.796], [3.366, 2.566, 13.926]]}, "run_times": ["melt and quench of 2 cells with the learned potential PET-MAD, 64 runs (163 atoms): 2,033 to 6,212 s each on 4 vCPUs (AMD EPYC, Intel Xeon).", "r²SCAN relaxation, 128 runs (163 atoms): 341 to 1,994 s each on 16 vCPUs (AMD EPYC, Intel Xeon).", "HSE06 single point, 4 runs (163 atoms): 802 to 1,280 s each on 16 vCPUs (AMD EPYC, Intel Xeon)."]}